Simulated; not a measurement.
{"molecule": "BCl3(py)", "what": "The cross section and rate for the ionisation of trichloro(pyridine)boron by electrons, with its polarisability, in the gas", "formula": "C5H5BCl3N", "ligands": {"py": "pyridine"}, "about": "Each species is calculated as one molecule in vacuum, in its lowest form found. Molecules are chosen to fill series, and some have never been made.", "series": ["The ions of MCl3(py), in the gas", "The ions of B(py)X3, in the gas", "The ions of BCl3L (L neutral), in the gas"], "method": {"structure": "The lowest form found of the neutral, a singlet, from starts that the learned potential OrbMol-v2 proposed. It was relaxed in ωB97X-D3(BJ), in PySCF.", "cross_section": "The binary-encounter-Bethe (BEB) model of Kim and Rudd (Phys. Rev. A 50, 3954), a formula with no fitted constant, on the binding and kinetic energies of Hartree–Fock orbitals from PySCF 2.15.1. Those are in def2-TZVP. The level with the largest share (86%) of the orbital that ωB97X-D3(BJ)'s ion lacks is moved to ωB97M-V's vertical ionisation energy, as is any that lies above that, and the others keep Hartree–Fock's energies, which are often too deep. The rates depend strongly on those levels, so they're rougher than the peak. It's the total over all the ions that a collision gives, but leaves out excitation followed by autoionisation. Orbitals of like energies are listed together. Atoms beyond Ne have that basis uncontracted, and SBKJC core potentials, after Huo and Kim (Chem. Phys. Lett. 319, 576). Ionisation from those cores is left out.", "on_G₀W₀'s_levels": "The same sum, on ωB97X-D3(BJ)'s orbitals in that basis, with their binding energies from PySCF's G₀W₀ (density-fitted, by analytic continuation), and with no level moved. Each estimates a band of the photoelectron spectrum, without spin–orbit coupling, though beyond about 20 eV a real band often breaks up into satellites. Levels that DFT puts deeper than 40 eV only keep DFT's energies, and are marked so. A level's make-up is Löwdin's, in the free atoms' orbitals.", "dipole_and_polarisability": "ωB97M-V without its VV10 term, in PySCF, with all electrons in x2c-TZVPPall and diffuse functions. The polarisability is the electronic part alone, from the dipole in small static fields."}, "checks_against_measurements": ["On 13 measured peak cross sections of main-group molecules (etchants, CO2 and halides of Si, Ga, Ge and Sn), BEB on Hartree–Fock's levels is off by a mean of 1.54 Å² (20.6%), and it misses the limits that were set beforehand (20% in values, 50% in their differences, and 85% of those with the right sign). Its mean signed error is -9.8%, and its largest is 3.71 Å². Its differences between related molecules are 38% off, and 10 of the 11 that are clearly not zero have the right sign. On those 13, BEB on G₀W₀'s levels is off by 22.7%, and misses the limits too. On 7 more (alcohols, oxides of nitrogen and C2H2), which are too few to judge, the two are off by 12.5% and 20.6%, or 16.1% and 19.5% with a rough value for SiMe4.", "The rates, and the cross sections away from the peak, aren't checked.", "On 240 measured photoelectron bands up to 20 eV, of 50 small closed-shell molecules with no metal (matched in order), G₀W₀ is off by a mean of 0.24 eV (1.6%) and at most 1.0 eV, which passes the limit of 3% that was set beforehand. On 58 measured first bands of closed shells, many with heavy atoms, G₀W₀ is off by a mean of 0.15 eV (1.3%) and at most 0.5 eV, which passes the limit of 3% that was set beforehand. Radicals' aren't checked.", "On 16 measured polarisabilities (of hydrides, halides, three metallocenes and OsO4), ωB97M-V is off by a mean of 0.31 Å³ (3.6%), which passes the limit of 6% that was set beforehand, as do its trends. It had no case like this one, so this counts as unchecked."], "vertical_ionisation_energy_eV": {"ωB97M-V": 10.0, "PBE0-D3(BJ)": 9.62, "r²SCAN-D4": 9.37, "B2GP-PLYP-D3(BJ)": 9.98, "CCSD(T)": 10.15}, "Hartree–Fock_orbitals_[binding_eV,kinetic_eV,electrons]": [[10.8, 28.9, 2], [10.9, 25.6, 2, "moved to the ionisation energy"], [11.3, 25.9, 4], [11.9, 27.2, 4], [12.2, 25.4, 2], [12.6, 25.8, 2], [14.5, 23.8, 4], [15.1, 37.1, 2], [15.7, 38.1, 2], [16.8, 29.9, 2], [17.2, 30.1, 2], [17.9, 33.0, 2], [18.8, 32.5, 2], [19.6, 36.4, 2], [19.8, 41.9, 2], [21.8, 29.8, 2], [25.1, 42.3, 4], [28.6, 15.2, 2], [28.6, 17.1, 2], [29.9, 42.2, 2], [30.1, 19.5, 2], [31.4, 40.4, 2], [36.8, 49.7, 2], [210.0, 297.0, 2], [307.9, 435.9, 10], [426.4, 601.8, 2]], "BEB_cross_section_Å²": {"10 eV": 7.31e-05, "12 eV": 0.607, "15 eV": 3.13, "20 eV": 7.89, "30 eV": 14.9, "50 eV": 21.0, "70 eV": 22.3, "100 eV": 21.7, "200 eV": 17.1, "500 eV": 9.99, "1000 eV": 6.04}, "its_peak": {"eV": 74, "Å²": 22.4}, "BEB_rate_coefficient_for_Maxwellian_electrons_m³_per_s": {"kT = 2 eV": {"value": 4.6e-16, "with_the_methods'_highest_and_lowest_ionisation_energies": [4.5e-16, 5.3e-16]}, "kT = 3 eV": {"value": 4.1e-15, "with_the_methods'_highest_and_lowest_ionisation_energies": [4e-15, 4.4e-15]}, "kT = 5 eV": {"value": 2.8e-14, "with_the_methods'_highest_and_lowest_ionisation_energies": [2.8e-14, 2.9e-14]}, "kT = 10 eV": {"value": 1.5e-13, "with_the_methods'_highest_and_lowest_ionisation_energies": [1.5e-13, 1.5e-13]}}, "on_G₀W₀'s_levels": {"G₀W₀_levels_[binding_eV,kinetic_eV,electrons,make-up]": [[10.2, 25.8, 2, "100% Cl 3p"], [10.6, 26.0, 4, "96% Cl 3p"], [11.0, 27.9, 2, "61% Cl 3p, 36% C 2p"], [11.3, 26.1, 4, "91% Cl 3p"], [11.3, 29.0, 2, "65% C 2p, 30% Cl 3p"], [12.1, 30.9, 2, "51% C 2p, 26% Cl 3p"], [13.6, 24.9, 4, "64% Cl 3p"], [13.8, 36.8, 2, "39% C 2p, 20% Cl 3p"], [14.5, 38.8, 2, "62% C 2p, 29% H 1s"], [15.4, 30.2, 2, "41% Cl 3p, 23% C 2p"], [15.6, 31.3, 2, "49% C 2p, 40% N 2p"], [16.3, 33.6, 2, "70% C 2p, 24% H 1s"], [17.2, 33.6, 2, "49% C 2p, 25% H 1s"], [17.7, 36.8, 2, "26% C 2p, 26% H 1s"], [17.8, 42.2, 2, "73% C 2p"], [19.6, 29.8, 2, "38% C 2p, 21% N 2p"], [22.1, 43.1, 4, "40% C 2p, 29% C 2s"], [24.0, 15.4, 2, "81% Cl 3s"], [24.1, 17.6, 2, "75% Cl 3s"], [25.3, 21.5, 2, "60% Cl 3s"], [25.7, 41.9, 2, "52% C 2s"], [26.8, 40.9, 2, "50% C 2s, 24% C 2p"], [31.2, 50.4, 2, "40% N 2s, 28% C 2s"], [189.2, 296.6, 2, "100% B 1s", "DFT's"], [281.8, 435.4, 10, "99% C 1s", "DFT's"], [395.1, 601.3, 2, "99% N 1s", "DFT's"]], "BEB_cross_section_Å²": {"12 eV": 0.965, "15 eV": 4.01, "20 eV": 9.58, "30 eV": 17.6, "50 eV": 24.1, "70 eV": 25.2, "100 eV": 24.3, "200 eV": 19.0, "500 eV": 11.0, "1000 eV": 6.63}, "its_peak": {"eV": 71, "Å²": 25.2}, "BEB_rate_coefficient_for_Maxwellian_electrons_m³_per_s": {"kT = 2 eV": 5.9e-16, "kT = 3 eV": 5.1e-15, "kT = 5 eV": 3.4e-14, "kT = 10 eV": 1.8e-13}, "agreement": "Its first level, at 10.24 eV, is 2% above ωB97M-V's vertical ionisation energy without its spin–orbit shift. Its peak is 13% above that on Hartree–Fock's levels, and its rate at kT = 3 eV is 26% above theirs."}, "in_ωB97M-V": {"dipole_moment_D": 8.62, "mean_polarisability_Å³": 17.8}, "atoms_in_ωB97X-D3(BJ)_Å": "B 0.000 0.000 0.000; Cl 1.044 -1.481 0.235; Cl -1.738 -0.313 0.499; Cl 0.710 1.468 0.843; C -0.798 1.460 -1.910; C -0.916 1.878 -3.224; C -0.248 1.165 -4.222; C 0.514 0.058 -3.863; C 0.587 -0.306 -2.524; N -0.058 0.386 -1.578; H -1.292 1.968 -1.082; H -1.525 2.753 -3.456; H -0.323 1.473 -5.269; H 1.054 -0.531 -4.607; H 1.164 -1.160 -2.172", "run_times": ["ωB97X-D3(BJ) relaxations of a neutral species, with its vibrations, and its single points in four functionals and with spin–orbit coupling, and its ions at that structure, its Hartree–Fock orbitals and its dipole in small fields, in PySCF (15 atoms): 1,253 s on 8 vCPUs (Intel Xeon).", "ωB97X-D3(BJ) single points of a neutral and its cation, with the neutral's Hartree–Fock orbitals and G0W0 levels, in PySCF (15 atoms): 183 s on 8 vCPUs (Intel Xeon)."]}